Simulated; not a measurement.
{"formula": "ZnAl2O4", "space_group": "Fd-3m", "property": "electronic permittivity and Born charges", "method": {"name": "HSE06 perturbation theory, with the ions held, on the structure from r²SCAN", "program": "dft", "known_error": "In our tests of HSE06 on 19 crystals without moments, the electronic permittivity was typically 2% from the measured one, and at worst 35% too low."}, "notes": ["The indices and the reflectance, at normal incidence, hold well below the gap and above the vibrations, and the polarisability is by Clausius and Mossotti's relation.", "Tensors have x along a and y in the plane of a and b, and a Born tensor is that of the atom at its site's listed position, with a row for each direction of the field.", "The structure's stability wasn't tested in HSE06.", "The remaining notes are on the crystal's structure and ground state.", "The gap in r²SCAN is typically 20 to 30% too narrow, by our tests."], "structure": {"origin_choice": 2, "cell": {"a": 8.079}, "sites": [["Zn", "8a", 0.125, 0.125, 0.125], ["Al", "16d", 0.5, 0.5, 0.5], ["O", "32e", 0.2641, 0.2641, 0.2641]], "relaxed_in": "r²SCAN", "starting_structure": "a measured one from the Crystallography Open Database"}, "values": {"electronic_permittivity": 3.13, "refractive_index": 1.77, "principal_refractive_indices": [1.77, 1.77, 1.77], "birefringence": 0.0, "reflectance_below_the_gap": 0.077, "electronic_polarisability_Å3_per_formula_unit": 6.54, "electronic_permittivity_tensor": [[3.13, 0, 0], [0, 3.13, 0], [0, 0, 3.13]], "born_charges_e": [{"site": "Zn", "mean": 2.11}, {"site": "Al", "mean": 2.92, "tensor": [[2.92, 0.16, 0.16], [0.16, 2.92, 0.16], [0.16, 0.16, 2.92]]}, {"site": "O", "mean": -1.99, "tensor": [[-1.99, -0.12, -0.12], [-0.12, -1.99, -0.12], [-0.12, -0.12, -1.99]]}]}, "measured": ["The measured refractive index is 1.805, for visible light, on a synthetic sample (assessed by Fleischer et al., U.S. Geological Survey Bulletin 1627, 1984).", "An index that is measured with visible or near-infrared light lies above its long-wavelength limit, and the more so the nearer the light is to the gap.", "Measured: refractive index 1.805 (spinel, at 589 nm).", "Measured: refractive index 1.8 (gahnite, at 589 nm, approximate value)."], "ground_state": {"method": "r²SCAN", "program": "dft", "energy_above_hull_meV_per_atom": 0, "magnetic_order": "none"}, "run_times": {"this_property": ["HSE06 single point (14 atoms, 3×3×3 k-mesh): 14 s on 16 vCPUs (Intel Xeon).", "HSE06 DFPT permittivity and Born charges with their ground state (14 atoms, 3×3×3 k-mesh): 21 s on 16 vCPUs (AMD EPYC).", "Together these used 9.3 vCPU-minutes."]}}